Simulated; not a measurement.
{"formula": "CdS", "space_group": "P6_3mc", "property": "Seebeck coefficient against doping and temperature", "of": {"carriers": "electrons"}, "method": {"name": "Boltzmann equation at a constant relaxation time, on HSE06's bands with spin–orbit coupling, as our own script fitted them to its levels and r²SCAN's", "program": "The DFT code and BoltzTraP2 26.3.1", "known_error": "In our only tests with gaps over 1 eV in r²SCAN, on three oxides and TiCoSb, whose gaps reach 2.2 eV, it fell short of all 14 measured coefficients, typically by a third."}, "notes": ["BoltzTraP2 interpolated the bands from 77 k-points that symmetry leaves distinct, and misses further points near the edges by about 2 meV.", "Each mass is that of one parabolic band with as many electrons and the same conductivity or Seebeck coefficient.", "The values without an axis are for grains of all orientations side by side.", "While one sign of carrier conducts, the coefficient depends on how the relaxation time changes with energy, and not on its length. The second set of values has scattering in proportion to the density of states, which in doped crystals missed measurements by more, nearly always falling short, and sometimes had the wrong sign.", "The highest power factor is sought among the dopings of 10¹⁷ to 10²¹ per cm³ that give the coefficient the carriers' own sign, and leave the Fermi level within 0.5 eV of the gap.", "Doping only moves the Fermi level in the static crystal's bands, which is crude at 10²¹ per cm³. Phonon drag and polarons are left out, and whether the crystal can be so doped or so heated isn't calculated.", "The remaining notes are on the crystal's structure and ground state.", "The gap in r²SCAN+rVV10 is typically 20 to 30% too narrow, by our tests."], "caution": "Some of these results are doubtful; see the notes after them.", "values": {"net_doping_per_cm3": [1e+18, 1e+19, 1e+20, 1e+21], "seebeck_coefficient_microvolt_per_K": {"300 K": [-272, -105, -28, null], "600 K": [-362, -177, -55, null], "900 K": [-417, -226, -81, null]}, "seebeck_coefficient_with_scattering_by_density_of_states_microvolt_per_K": {"300 K": [-222, -70, -11, null], "600 K": [-309, -129, -24, null], "900 K": [-360, -172, -38, null]}, "seebeck_coefficient_by_axis_microvolt_per_K": {"a": {"300 K": [-272, -105, -27, null], "600 K": [-362, -177, -55, null], "900 K": [-417, -226, -81, null]}, "c": {"300 K": [-272, -105, -28, null], "600 K": [-362, -177, -55, null], "900 K": [-417, -226, -81, null]}}, "conductivity_over_relaxation_time_1e18_per_ohm_m_s": {"300 K": [0.15, 1.5, 12, null], "600 K": [0.15, 1.4, 12, null], "900 K": [0.14, 1.4, 11, null]}, "conductivity_over_relaxation_time_by_axis_1e18_per_ohm_m_s": {"a": {"300 K": [0.15, 1.4, 11, null], "600 K": [0.14, 1.4, 11, null], "900 K": [0.13, 1.3, 11, null]}, "c": {"300 K": [0.16, 1.6, 12, null], "600 K": [0.15, 1.5, 12, null], "900 K": [0.15, 1.4, 12, null]}}, "fermi_level_above_the_conduction_band_bottom_eV": {"300 K": [-0.01, 0.09, 0.38, null], "600 K": [-0.08, 0.06, 0.38, null], "900 K": [-0.18, 0.02, 0.36, null]}, "conductivity_mass_in_electron_masses": {"300 K": [0.18, 0.19, 0.24, null], "600 K": [0.19, 0.2, 0.24, null], "900 K": [0.2, 0.21, 0.25, null]}, "seebeck_mass_in_electron_masses": {"300 K": [0.17, 0.18, 0.2, null], "600 K": [0.18, 0.18, 0.2, null], "900 K": [0.18, 0.19, 0.2, null]}, "highest_power_factor_over_relaxation_time_1e10_W_per_m_K2_s": {"300 K": 1.7, "600 K": 4.6, "900 K": 8.3}, "doping_at_that_power_factor_per_cm3": {"300 K": 7e+18, "600 K": 2e+19, "900 K": 4e+19}, "seebeck_coefficient_at_that_power_factor_microvolt_per_K": {"300 K": -131, "600 K": -135, "900 K": -136}, "gap_of_these_bands_eV": 2.21}, "structure": {"cell": {"a": 4.146, "c": 6.731}, "sites": [["Cd", "2b", "1/3", "2/3", 0], ["S", "2b", "1/3", "2/3", 0.3773]], "relaxed_in": "r²SCAN+rVV10", "starting_structure": "a measured one from the Crystallography Open Database"}, "ground_state": {"method": "r²SCAN+rVV10", "program": "dft", "energy_above_hull_meV_per_atom": 0, "magnetic_order": "none"}, "notes_on_the_results": {"notes": ["The bands are r²SCAN's, corrected by a fit to HSE06's own levels at 57 k-points. Near the edges the fit misses a point that is left out of it by about 3 meV, on average.", "The bands have a gap of 2.21 eV, against a gap of 1.66 eV in r²SCAN with spin–orbit coupling.", "Within 0.3 eV of their bottom, the conduction bands have minima at Γ (one valley).", "A null Seebeck coefficient at one doping is where the Fermi level would lie over 0.5 eV beyond the gap, which wasn't calculated."]}, "run_times": {"this_property": ["r²SCAN single point, 2 runs (4 atoms): 2 s (144 k-points) and 5 s (486 k-points) on 4 vCPUs (Intel Xeon).", "r²SCAN single point with band energies, 2 runs (4 atoms, 144 k-points): 3 s (bands at 3 k-points) and 7 s (bands at 64 k-points) on 4 vCPUs (Intel Xeon).", "r²SCAN+SOC single point with band energies, 4 runs (4 atoms, 144 k-points): from 19 s (bands at 13 k-points) to 44 s (bands at 48 k-points) on 4 vCPUs (Intel Xeon), summing to 2.3 min.", "Gaussian-process model of a hybrid's correction to the bands, 3 runs: 2 to 3 s each on 4 vCPUs (AMD EPYC), summing to 7 s.", "HSE06+SOC single point with band energies, 2 runs (4 atoms, 75 k-points, light settings): 1.7 min (bands at 20 k-points) and 3.7 min (bands at 27 k-points) on 16 vCPUs (AMD EPYC).", "BoltzTraP2, band interpolation and Boltzmann transport (4 atoms, 12 bands, 77 irreducible k-points): 9 s on 4 vCPUs (AMD EPYC).", "BoltzTraP2, band interpolation and search for valleys (4 atoms, 12 bands, 77 irreducible k-points): 6 s on 4 vCPUs (AMD EPYC).", "Together these used 99 vCPU-minutes."]}}